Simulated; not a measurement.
{"formula": "Nd2Ti2O5S2", "space_group": "I4/mmm", "property": "point defect", "of": {"defect": "Nd on Ti's site"}, "method": {"name": "HSE06 supercell at one k-point, with the atoms held where r²SCAN left them after a search in PBEsol, and corrected for its size, with the 4f electrons of Nd held in the core, as many as Nd³⁺ has", "program": "VASP 6.6.1, with our DFT code for the band gap and the permittivities, and pydefect 0.10.1 for the correction", "known_error": "This sort of defect wasn't checked systematically, but donors' levels deeper than 0.1 eV were 0.3 eV from measured ones on average, and anion vacancies' 0.5 eV; any level at which the 4f shell of Nd gains or loses an electron is missing, and so is any charge that needs one."}, "notes": ["Charges from +1 to −1 were calculated, in a supercell of 99 atoms whose images lie 11.5 Å apart. There, at one mean-value k-point, away from Γ, VASP relaxed ten defect structures with PBEsol, and then, with r²SCAN, the best at each charge that the defect held. A relaxation stops, often at its first step in the second functional, once it is predicted to gain under 4 meV more in the first or 8 meV in the second, and that gain is counted. One that runs out of steps may have up to 50 meV left. The size correction (after Kumagai and Oba) uses a static permittivity of 24 to 117 by axis.", "Only the nearest neighbours are listed, so longer bonds may be left out.", "A shallow level's depth isn't the hybrid's own, since the model takes its mass and permittivity from the study in r²SCAN.", "The remaining notes are on the crystal's structure and ground state.", "Nd is calculated as trivalent, with its 4f electrons held in the core, so their moment and levels are left out. Its PAW file is pslibrary's, regenerated with an added f projector that was set by agreement with VASP.", "The gap in r²SCAN is typically 20 to 30% too narrow, by our tests."], "caution": "Some of these results are doubtful; see the notes after them.", "values": {"host_band_gap_eV": 2.03, "stable_charges": [0, -1], "transition_levels": [{"charges": "0/-1", "above_valence_band_eV": 0.0, "below_conduction_band_eV": 2.03, "kind": "shallow acceptor"}]}, "structure": {"cell": {"a": 3.847, "c": 23.306}, "sites": [["Nd", "4e", 0, 0, 0.3349], ["Ti", "4e", 0, 0, 0.0769], ["O", "2a", 0, 0, 0], ["O", "8g", 0, 0.5, 0.0958], ["S", "4e", 0, 0, 0.2032]], "relaxed_in": "r²SCAN", "starting_structure": "a measured one from the Crystallography Open Database"}, "ground_state": {"method": "r²SCAN", "program": "our DFT code", "energy_above_hull_meV_per_atom": 0, "magnetic_order_without_4f_moments": "none"}, "notes_on_the_results": {"notes": ["VASP then ran HSE06 on two of the defect's structures and on the perfect cell, with the atoms held. Those are the states that were stable in r²SCAN or might become so, and the hybrid hasn't tested any other charge. The valence-band top is the perfect cell's highest level, moved by r²SCAN's step from its k-point to the true top, and the gap of 2.0 eV is HSE06's by our DFT code. The 4f electrons of Nd are held in the core, so any band edge, level or trapping that they would bring is left out.", "As the Fermi level rises through the gap, the defect's charge goes from 0 to −1. (0/−1) is shallow: no deeper state of its hole was found, and a hydrogen-like model with a calculated band mass of 0.75 free-electron masses binds it by under 0.01 eV. No positive state was found to be stable in the gap.", "Counting from the valence-band top, the study from r²SCAN's energies, in the same gap, has (0/−1) shallow, under 0.01 eV from the valence-band top by a hydrogen-like model.", "At a charge of −1, it has 5 O at 2.10 to 2.28 Å, where Ti had 5 O at 1.79 to 1.97 Å.", "In HSE06 some of the charge is in a band at a charge of 0, so that state is left out.", "These further numbers aren't settled. A state at a charge of 0 isn't counted, since some of the charge is in a band. If it is counted, then by HSE06's own states, at 0 and −1, (0/−1) lies 0.10 eV above the valence-band top. The energy of so spread a hole depends on the cell. At its one k-point, the perfect crystal's highest filled level lies 0.12 eV below the valence-band top, and the hole gains up to 0.08 eV by exchange with itself."]}, "run_times": {"this_property": ["Our DFT code, r²SCAN single point (11 atoms, 49 k-points): 8 s on 4 vCPUs (Intel Xeon).", "Our DFT code, HSE06 single point with band energies (11 atoms, 147 k-points, bands at 2 k-points): 2.1 min on 16 vCPUs (Intel Xeon).", "Our DFT code, r²SCAN single point with band energies (11 atoms, 144 k-points, bands at 4 k-points): 9 s on 4 vCPUs (Intel Xeon).", "Our DFT code, r²SCAN DFPT Γ-point phonons, permittivity and Born charges with their ground state (11 atoms, 128 k-points, 512-point k-mesh for the field's response in a reduced basis, 1,536-point k-mesh for the sum of the electric susceptibility): 11 min on 16 vCPUs (AMD EPYC).", "pydefect, finite-size charge corrections, 14 runs: 2 to 4 s each on 4 vCPUs, summing to 37 s.", "Its runs, timed or not, include those on the perfect crystal, and the semilocal search for the defect's structures."]}}